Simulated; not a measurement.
{"formula": "CsPbAsCl6", "space_group": "P312", "property": "Bader charges", "method": {"name": "r²SCAN+rVV10, with Bader's analysis of the density", "program": "our DFT code", "known_error": "In our tests on over 100 crystals, our DFT code's and VASP's mean charges of an element differed by 0.01 e in the median, and by about 0.3 e at most, in perchlorates, where our DFT code's match a calculation with all the electrons."}, "notes": ["A Bader charge is not an oxidation state: in a salt it's usually smaller, and in an alloy it also counts how the atoms share the space.", "Our own script averages the atoms' charges, and gives any maximum of the density on a bond between two like atoms of a non-metal or metalloid to those atoms.", "The values leave out spin–orbit coupling.", "The remaining notes are on the crystal's structure and ground state.", "Without spin–orbit coupling, the gap in r²SCAN+rVV10 of a halide of Tl or Pb is typically about 10% too narrow.", "With spin–orbit coupling a gap in r²SCAN+rVV10 is usually too narrow, so it needn't be nearer the real one than the gap without."], "structure": {"cell": {"a": 7.052, "c": 7.421}, "sites": [["Cs", "1a", 0, 0, 0], ["Pb", "1d", "1/3", "2/3", 0.5], ["As", "1f", "2/3", "1/3", 0.5], ["Cl", "6l", 0.3885, 0.0404, 0.7017]], "relaxed_in": "r²SCAN+rVV10", "starting_structure": "a calculated one from the Alexandria database"}, "values": {"mean_charges_e": {"Cs": 0.9, "Pb": 1.34, "As": 1.38, "Cl": -0.6}, "mean_basin_volumes_Å3": {"Cs": 39.3, "Pb": 24.7, "As": 14.1, "Cl": 34.0}}, "ground_state": {"method": "r²SCAN+rVV10", "program": "our DFT code", "energy_above_hull_meV_per_atom": 119, "magnetic_order": "none"}, "notes_on_the_results": {"notes": ["The basins leave out 12% of the cell, where the density is under 0.001 electrons per bohr³."]}, "run_times": {"this_property": ["Our DFT code, r²SCAN+rVV10 single point with Bader charges (9 atoms, 150 k-points): 32 s on 4 vCPUs (Intel Xeon)."]}}